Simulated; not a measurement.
{"formula": "CdZn4Se4S", "space_group": "Imm2", "property": "point defect", "of": {"defect": "F on S's site"}, "method": {"name": "HSE06 supercell at one k-point, with the atoms held where r²SCAN left them after a search in PBEsol, and corrected for its size", "program": "VASP 6.6.1, with our DFT code for the band gap and the permittivities, and pydefect 0.10.1 for the correction", "known_error": "Twenty donors' levels were 0.13 eV from measured ones on average, but the eight deeper than 0.1 eV were 0.3 off and the worst 1.2."}, "notes": ["Only the nearest neighbours are listed, so longer bonds may be left out.", "The remaining notes are on the crystal's structure and ground state.", "The gap in r²SCAN is typically 20 to 30% too narrow, by our tests."], "values": {"host_band_gap_eV": 2.3, "stable_charges": [1, -1], "transition_levels": [{"charges": "+1/-1", "above_valence_band_eV": 1.89, "below_conduction_band_eV": 0.41}]}, "structure": {"cell": {"a": 4.03, "b": 20.11, "c": 5.722}, "sites": [["Cd", "2a", 0, 0, 0], ["Zn", "4d", 0, 0.203, 0.0213], ["Zn", "4d", 0, 0.4007, 0.0198], ["Se", "4d", 0, 0.105, 0.2758], ["Se", "4d", 0, 0.3016, 0.2743], ["S", "2b", 0, 0.5, 0.2309]], "relaxed_in": "r²SCAN", "starting_structure": "a calculated one from the Materials Project"}, "ground_state": {"method": "r²SCAN", "program": "our DFT code", "energy_above_hull_meV_per_atom": 13, "magnetic_order": "none"}, "notes_on_the_results": {"notes": ["Charges from +1 to −1 were calculated, in a supercell of 50 atoms whose images lie 9.9 Å apart. There, at one mean-value k-point, away from Γ, VASP relaxed 13 defect structures with PBEsol, and then, with r²SCAN, the best at each charge that the defect held. A relaxation stops, often at its first step in the second functional, once it is predicted to gain under 4 meV more in the first or 8 meV in the second, and that gain is counted. One that runs out of steps may have up to 50 meV left. The size correction (after Kumagai and Oba) uses a static permittivity of 9.5.", "VASP then ran HSE06 on three of the defect's structures and on the perfect cell, with the atoms held. Those are the states that were stable in r²SCAN or might become so, and the hybrid hasn't tested any other charge. The valence-band top is the perfect cell's highest level, moved by r²SCAN's step from its k-point to the true top, and the gap of 2.3 eV is HSE06's by our DFT code.", "As the Fermi level rises through the gap, the defect's charge goes from +1 to −1. (+1/−1) lies 1.89 eV above the valence-band top and 0.41 eV below the conduction-band bottom. It takes more than one electron at once (negative U), and there the charge 0 lies 0.25 eV higher.", "Counting from the valence-band top, the study from r²SCAN's energies, in the same gap, has (+1/−1) at 1.75 eV.", "At a charge of +1, it has 1 Zn at 2.09 Å and 2 Cd at 2.39 Å, where S had 2 Zn at 2.33 Å and 2 Cd at 2.54 Å (of which 1 Zn is now 3.55 Å away), and lies 0.6 Å off the site. At a charge of −1, it has 2 Zn at 2.00 Å, where S had 2 Zn at 2.33 Å and 2 Cd at 2.54 Å (of which 2 Cd are now 2.90 to 2.97 Å away), and lies 1.2 Å off the site."]}, "run_times": {"this_property": ["Our DFT code, r²SCAN single point (10 atoms, 40 k-points): 6 s on 4 vCPUs (AMD EPYC 9R45).", "Our DFT code, HSE06 single point (10 atoms, 48 k-points): 54 s on 16 vCPUs (Intel Xeon).", "Our DFT code, r²SCAN single point with band energies (10 atoms, 100 k-points, bands at 4 k-points): 33 s on 4 vCPUs (Intel Xeon Platinum 8259CL).", "Our DFT code, r²SCAN DFPT Γ-point phonons, permittivity and Born charges with their ground state (10 atoms, 60 k-points, 405-point k-mesh for the density and further k-points of its own for the field's response): 6.5 min on 4 vCPUs (Intel Xeon 6975P-C).", "pydefect, finite-size charge corrections, 13 runs: 2 to 3 s each on 4 vCPUs (AMD EPYC), summing to 30 s.", "Its runs, timed or not, include those on the perfect crystal, and the semilocal search for the defect's structures."]}}